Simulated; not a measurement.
{"formula": "CrZr3S6", "space_group": "R-3", "property": "electric field gradients and quadrupole couplings", "method": {"name": "r²SCAN", "program": "dft", "known_error": "In our tests on 74 crystals, none a known magnet or with a U, 83 quadrupole couplings lay typically 10% from the measured ones, but small ones can be far off, and in four salts with nearly degenerate d orbitals Fe's Mössbauer splittings were mostly 1.6 to 3 times too large."}, "notes": ["The gradients are for atoms at rest. Vzz is the tensor's principal value of largest size. A coupling is the size of eQVzz/h, for the isotope's tabulated quadrupole moment Q (Stone, IAEA, INDC(NDS)-0833, 2021). A site's number counts its element's sites in the structure's order.", "The gradients are those of the magnetic state, whose order, uneven filling of the orbitals or slight distortion can give a site a gradient or an asymmetry that the structure's symmetry forbids. Where it makes a site's atoms differ, the largest is given. An NQR line leaves out the hyperfine field of that order, which would split it.", "The remaining notes are on the crystal's structure and ground state.", "Without a U, r²SCAN can turn an insulating sulfide or selenide with moments into a metal, as r²SCAN did GaV₄S₈ in our tests, though most such metals had no gap in HSE06 either.", "r²SCAN can give a metal moments that are too large, or that the real one lacks, and can choose the wrong order."], "caution": "Some of these results are doubtful; see the notes after them.", "structure": {"cell": {"a": 6.256, "c": 18.162}, "sites": [["Cr", "3a", 0, 0, 0], ["Zr", "3b", 0, 0, 0.5], ["Zr", "6c", 0, 0, 0.174], ["S", "18f", 0.0055, 0.326, 0.0826]], "relaxed_in": "r²SCAN", "starting_structure": "a calculated one from the Alexandria database"}, "values": {"sites": {"Cr": {"Vzz_1e21_V_per_m2": -0.43, "asymmetry": 0.0, "isotope": "53Cr", "quadrupole_coupling_size_MHz": 1.56, "highest_NQR_line_MHz": 0.779}, "Zr1": {"Vzz_1e21_V_per_m2": -1.99, "asymmetry": 0.0, "isotope": "91Zr", "quadrupole_coupling_size_MHz": 8.46, "highest_NQR_line_MHz": 2.54}, "Zr2": {"Vzz_1e21_V_per_m2": -2.79, "asymmetry": 0.0, "isotope": "91Zr", "quadrupole_coupling_size_MHz": 11.9, "highest_NQR_line_MHz": 3.56}, "S": {"Vzz_1e21_V_per_m2": 2.89, "asymmetry": 0.83, "Vzz_axis": "towards a neighbouring Cr", "isotope": "33S", "quadrupole_coupling_size_MHz": 4.84, "highest_NQR_line_MHz": 2.69}}}, "ground_state": {"method": "r²SCAN", "program": "dft", "energy_above_hull_meV_per_atom": 6, "magnetic_order": "antiferromagnetic"}, "notes_on_the_results": {"notes": ["By Löwdin's projections, S's p orbital along the axis of Vzz holds 1.53 electrons, and the two across it 1.58 each on average. These counts move charge from anions to cations, so they compare only between sites with like neighbours, and to about 0.03 electron. In our tests an imbalance of under 0.2 electron followed the gradient poorly.", "At Cr, Zr1 and Zr2, a coarser mesh of k-points may change the gradient by up to a quarter, or by 0.04 × 10²¹ V/m² where it is small.", "Where the asymmetry is near 1, Vzz's sign and axis say little.", "The remaining notes are on the crystal's structure and ground state.", "The Cr ions lie on a symmetry axis and, by a rough count from the net moment, may have their d level partly filled. Uniform strains that split it led to no clearly lower state, but no run started from a Jahn–Teller distortion that alternates from ion to ion. So r²SCAN could have missed a gap that needs such a distortion, or an order of the orbitals or charges."]}, "run_times": {"this_property": ["r²SCAN single point with electric field gradients, 2 runs (20 atoms, spin-polarised): 22 s (256 k-points) and 43 s (500 k-points) on 16 vCPUs (AMD EPYC).", "r²SCAN single point (20 atoms, 256 k-points, spin-polarised): 52 s on 16 vCPUs (AMD EPYC).", "Together these used 31 vCPU-minutes."]}}